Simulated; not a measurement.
{"formula": "Cs2Pb(TeO3)2", "space_group": "R-3m", "property": "orbital make-up of the electronic states", "method": {"name": "r²SCAN, with Löwdin's projections of the states", "program": "our DFT code", "known_error": "In our tests on 61 crystals, our DFT code and VASP agreed within 0.05 eV on a centre and 1 point on a share nine times in ten, but another choice of orbitals often changes a share by 10 to 60% of itself, and typically moves a centre by 0.1 eV, or by 0.3 for an early metal's d and 0.7 for a metal's p."}, "notes": ["Our DFT code projects the states on free atoms' orbitals, made orthogonal by Löwdin's method, and our own script averages over energy, so counts and shares are approximate.", "A shell's centre is the mean energy of the middle 80% of its filled states, over all its element's atoms, and its marks are the means around their 10% and 90% points. Its count includes its share of the bonds, so a formally empty shell has one too.", "What a shell has below the lowest energy that is counted, as in the 2s bands of N, O and F, is left out, so its count can be short.", "Energies are from the valence-band top, and states are counted down to −12 eV, or −17 for Cs 5p, Pb 6s and Te 5s. A shell may have gaps between its marks, so its centre is a mean and needn't be a level. Weight in a distant band can pull a mark far out, and the centre too.", "The shares of the highest filled and the lowest empty state are means over any states that are degenerate with them. Those within 0.3 eV can differ, since a flatter band nearby can outweigh that state.", "The rest of the states lies in shells that aren't named, such as most elements' outer s, or in no orbital, as between the atoms. Most metals' empty p shells aren't projected on, so their neighbours' counts and shares take in part of that weight.", "The empty d shell of Cs isn't projected on, so the other atoms' shares take in part of that weight.", "These states are calculated without spin–orbit coupling, which would split Cs 5p, Pb 6p and Te 5p.", "The remaining notes are on the crystal's structure and ground state.", "The gap in r²SCAN is typically 20 to 30% too narrow, by our tests.", "With spin–orbit coupling a gap in r²SCAN is usually too narrow, so it needn't be nearer the real one than the gap without."], "values": {"filled_shells": {"Cs 5p": {"electrons_per_atom": 6.0, "centre_eV": -7.21, "lower_mark_eV": -7.7, "upper_mark_eV": -6.5}, "Pb 6s": {"electrons_per_atom": 1.9, "centre_eV": -5.64, "lower_mark_eV": -7.4, "upper_mark_eV": -0.2}, "Pb 6p": {"electrons_per_atom": 0.9, "centre_eV": -3.33, "lower_mark_eV": -5.5, "upper_mark_eV": -2.0}, "Te 5s": {"electrons_per_atom": 1.2, "centre_eV": -8.49, "lower_mark_eV": -9.6, "upper_mark_eV": -1.3}, "Te 5p": {"electrons_per_atom": 2.1, "centre_eV": -4.14, "lower_mark_eV": -6.0, "upper_mark_eV": -1.6}, "O 2p": {"electrons_per_atom": 5.0, "centre_eV": -2.45, "lower_mark_eV": -5.4, "upper_mark_eV": -0.9}}, "shares_within_0.3_eV_of_the_valence_band_top_percent": {"O 2p": 76, "Pb 6s": 19, "Te 5s": 1, "the rest": 3}, "shares_within_0.3_eV_of_the_conduction_band_bottom_percent": {"Te 5p": 38, "O 2p": 30, "Pb 6p": 15, "the rest": 18}, "shares_of_the_highest_filled_state_percent": {"O 2p": 75, "Pb 6s": 23, "the rest": 2}, "shares_of_the_lowest_empty_state_percent": {"Pb 6p": 33, "Te 5p": 20, "O 2p": 6, "Te 5s": 5, "the rest": 36}}, "structure": {"cell": {"a": 6.301, "c": 21.352}, "sites": [["Cs", "6c", 0, 0, 0.1926], ["Pb", "3a", 0, 0, 0], ["Te", "6c", 0, 0, 0.3741], ["O", "18h", 0.154, 0.846, 0.588]], "relaxed_in": "r²SCAN", "starting_structure": "a calculated one, made by putting other elements into a structure from the Materials Project or the Crystallography Open Database and relaxing it with the learned potential PET-OMat"}, "ground_state": {"method": "r²SCAN", "program": "our DFT code", "energy_above_hull_meV_per_atom": 10, "magnetic_order": "none"}, "notes_on_the_results": {"notes": ["The highest energy at which Cs 5p holds most of the states is −6.62 eV, and the next band begins 1.50 eV above that."]}, "run_times": {"this_property": ["Our DFT code, r²SCAN single point with density of states (11 atoms, 5×5×5 k-mesh, 11×11×11 k-mesh for the density of states): 15 s on 16 vCPUs (Intel Xeon)."]}}